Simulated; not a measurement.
{"formula": "Sc2FeAl8", "space_group": "P4/mmm", "property": "Bader charges", "method": {"name": "r²SCAN, with Bader's analysis of the density", "program": "our DFT code", "known_error": "In our tests on over 100 crystals, our DFT code's and VASP's mean charges of an element differed by 0.01 e in the median, and by about 0.3 e at most, in perchlorates, where our DFT code's match a calculation with all the electrons."}, "notes": ["Sites are numbered by element in the order of the structure's list, and are given only where an element's atoms differ by 0.05 e or more.", "A Bader charge is not an oxidation state: in a salt it's usually smaller, and in an alloy it also counts how the atoms share the space.", "Our own script averages the atoms' charges, and gives any maximum of the density on a bond between two like atoms of a non-metal or metalloid to those atoms.", "Electrons between the atoms, as in an electride, count as an atom's unless the density has a maximum there.", "The remaining notes are on the crystal's structure and ground state.", "r²SCAN puts the magnetic metals Cr, Fe and Co too low in energy beside many of their compounds, so one that has been made can seem unstable, most of all where that element is among its competing phases.", "r²SCAN can give a metal moments that are too large, or that the real one lacks, and can choose the wrong order."], "structure": {"cell": {"a": 4.109, "c": 10.79}, "sites": [["Sc", "2g", 0, 0, 0.3099], ["Fe", "1a", 0, 0, 0], ["Al", "2e", 0, 0.5, 0.5], ["Al", "2h", 0.5, 0.5, 0.3105], ["Al", "4i", 0, 0.5, 0.1216]], "relaxed_in": "r²SCAN", "starting_structure": "a calculated one, made by putting other elements into a structure from the Materials Project or the Crystallography Open Database and relaxing it with the learned potential PET-OMat"}, "values": {"mean_charges_e": {"Sc": 1.3, "Fe": -3.87, "Al": 0.16}, "charges_of_unlike_sites_e": {"Al1": -0.42, "Al2": -0.58, "Al3": 0.82}, "mean_basin_volumes_Å3": {"Sc": 11.5, "Fe": 30.2, "Al": 16.1}}, "ground_state": {"method": "r²SCAN", "program": "our DFT code", "energy_above_hull_meV_per_atom": 13, "magnetic_order": "antiferromagnetic"}, "run_times": {"this_property": ["Our DFT code, r²SCAN single point with Bader charges (22 atoms, 243 k-points, spin-polarised): 42 s on 16 vCPUs (AMD EPYC)."]}}